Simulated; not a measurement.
{"formula": "PdCu2Au", "space_group": "P4/mmm", "property": "orbital make-up of the electronic states", "method": {"name": "r²SCAN, with Löwdin's projections of the states", "program": "our DFT code", "known_error": "In our tests on 61 crystals, our DFT code and VASP agreed within 0.05 eV on a centre and 1 point on a share nine times in ten, but another choice of orbitals often changes a share by 10 to 60% of itself, and typically moves a centre by 0.1 eV, or by 0.3 for an early metal's d and 0.7 for a metal's p."}, "notes": ["Our DFT code projects the states on free atoms' orbitals, made orthogonal by Löwdin's method, and our own script averages over energy, so counts and shares are approximate.", "A shell's centre is the mean energy of the middle 80% of its filled states, over all its element's atoms, and its marks are the means around their 10% and 90% points. Its count includes its share of the bonds, so a formally empty shell has one too.", "Energies are from the Fermi level, and states are counted down to −12 eV. A shell may have gaps between its marks, so its centre is a mean and needn't be a level. Weight in a distant band can pull a mark far out, and the centre too.", "Densities of states are of both spins, and are converged to about 5%, except beside narrow peaks and in dips. Those at the Fermi level are averaged over about 0.1 eV, so beside a steep edge they take in its tail.", "These states are calculated without spin–orbit coupling, which would split Au 5d."], "caution": "Some of these results are doubtful; see the notes after them.", "structure": {"cell": {"a": 3.975, "c": 3.505}, "sites": [["Pd", "1a", 0, 0, 0], ["Cu", "2e", 0, 0.5, 0.5], ["Au", "1c", 0.5, 0.5, 0]], "relaxed_in": "r²SCAN", "starting_structure": "a calculated one from the Open Quantum Materials Database"}, "values": {"filled_shells": {"Pd 4d": {"electrons_per_atom": 9.5, "centre_eV": -2.59, "lower_mark_eV": -5.1, "upper_mark_eV": -1.0}, "Cu 3d": {"electrons_per_atom": 9.8, "centre_eV": -2.26, "lower_mark_eV": -4.0, "upper_mark_eV": -1.2}, "Au 5d": {"electrons_per_atom": 9.7, "centre_eV": -4.73, "lower_mark_eV": -6.0, "upper_mark_eV": -1.9}}, "states_at_the_fermi_level_per_eV_per_atom": 0.26, "mean_states_per_eV_per_atom_in_ranges_from_the_fermi_level": {"−1.5 to 0 eV": 1.39, "−0.3 to 0 eV": 0.28, "0 to 0.3 eV": 0.24, "0 to 1.5 eV": 0.24}, "shares_at_the_fermi_level_percent": {"Cu 3d": 24, "Pd 4d": 16, "Au 5d": 6, "the rest": 54}, "states_at_the_fermi_level_per_eV_per_atom_of_its_element": {"Pd 4d": 0.17, "Cu 3d": 0.12, "Au 5d": 0.065}}, "ground_state": {"method": "r²SCAN", "program": "our DFT code", "energy_above_hull_meV_per_atom": 0, "magnetic_order": "none"}, "notes_on_the_results": {"notes": ["Within 1.5 eV of the Fermi level the density of states, per eV and atom and averaged over about 0.1 eV, is highest (3.41) at the lower end of that range. Within 1.5 eV of the Fermi level it is lowest (0.20) at +0.85 eV.", "The rest of the states lies in shells that aren't named, such as most elements' outer s, or in no orbital, as between the atoms. At the Fermi level it is so large that the named shells are a poor description. Most metals' empty p shells aren't projected on, so their neighbours' counts and shares take in part of that weight."]}, "run_times": {"this_property": ["Our DFT code, r²SCAN single point with density of states (4 atoms, 810 k-points, 5,491-point k-mesh for the density of states): 21 s on 4 vCPUs (AMD EPYC)."]}}